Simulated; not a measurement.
{"film": "amorphous In–Ga–Zn oxide (In:Ga:Zn = 5:1:6)", "defect": "one added Cl", "method": "Plane-wave PAW DFT in our DFT code, at the one k-point (¼, ¼, ¼) and at the film's own fixed lattice. r²SCAN found the structures, with the middle of a smooth cutoff at 330 eV in the searches and then at 540 eV. HSE06, DD-PBE0 and HISS are single points at those structures, at 510 eV. DD-PBE0 has 1/ε∞ = 0.256 of exact exchange, by the film's calculated ε∞, and HISS is a double range-separated hybrid. An even number of electrons was relaxed without spin, and then tested for a lower magnetic state in r²SCAN, but not in the hybrids. \"HSE06, relaxed\" is no single point, but has each structure converged again in HSE06. At each charge DFT relaxed starting structures about the site. Where a first round of those gave a form of the wanted sort, with an even number of electrons, a learned potential proposed more. The lowest form of that sort was taken, which needn't be the lowest in the cell. Where hops were searched, it then settled, step by step, into any lower minimum that it reaches with its charge kept, either over less than 0.2 eV or, if that minimum is no hop away, by a way no higher than its lowest hop. The film wasn't annealed about it. Only the ion Cl⁻ was searched, between the film's atoms or in the place of an O that it pushes out. The first starts lay within about 3.5 Å of the chosen O, and were followed wherever they relaxed to. A formation energy has the Fermi level at the same method's conduction edge, counts Cl from ½Cl₂ at rest, and has Kumagai and Oba's correction for a charge's images. A site that has no such form, as one that traps nothing, has no value. Two sites that lead to one form count once. Each quantity is over the sites that have it in all the methods shown, if there are at least four, and a method that lacks over a fifth of its sites isn't shown. Any groups are by the metals about the defect's anion, or for a level or a filling about the O that was taken out.", "film's_making": "The film is modelled by 7 cubic, periodic and stoichiometric cells of 162 atoms, with no surface and no hydrogen of their own. A learned potential cooled each from a melt, at 10 K/ps from 1,900 to 700 K, at no pressure. 1 more of this film's cells was dropped for beginning to crystallise. r²SCAN relaxed the cells to zero pressure, though a cube keeps a shear stress of about 1 GPa, and aged them: it put a vacancy (neutral, and +2) or a proton at each O, or a hydride beside each metal atom, relaxed, undid that and relaxed again, and kept any form that was over 0.04 eV lower with no O–O or metal–metal bond. A wider search can still find lower ones. A sputtered or ALD film isn't made so, and its structure may differ.", "known_errors": {"levels": "At 30 sites of ten such defects in three compositions, r²SCAN's search was repeated with up to twice the starts and other random shakes. Of their 55 forms, 51 kept their energy within 0.05 eV. The other four differed by 0.3 to 0.5 eV (20 to 35% of r²SCAN's mean gap), two each way, so a search can miss a lower form. In cells four times as large, relaxed again in r²SCAN at the lower cutoff and with no new search, 55 formation energies moved by 0.13 eV, and 39 levels by 0.12 (root mean squares; both about 9% of that gap). Those of charged added O, of two holes and of two trapped electrons moved by up to 0.5. At the same structures, 16 r²SCAN levels differed in VASP by 0.04 eV, and 47 formation energies by 0.08 (root mean squares; 3 and 6% of that gap)."}, "lab_check": {"levels": "No energy or level of this defect in an amorphous film was compared with a measurement, so those and their trends with composition are unchecked. In crystals, the enthalpies of making ZnCl₂, GaCl₃ and InCl₃ from their metals' oxides and Cl₂, with O₂ given off, were compared with measured ones, at 298 K and with r²SCAN's harmonic modes. HSE06's were 0.06 eV off for each Cl (a root mean square; 25% of these small enthalpies), within our bar of 0.2 eV, r²SCAN's 28%, DD-PBE0's 24% and HISS's 9%. HSE06's changes between metals were off by 12% of the measured changes, within our bar of 50%. None has dispersion, which would lower these open crystals, so errors may cancel there. HSE06's gap of amorphous InGaZnO₄ is 21% under measured ones, and DD-PBE0's and HISS's are 8 to 9% over."}, "density_g/cm³": 6.14, "sites": "7 in 7 cells, each an O that was chosen at random, apart from its cell's others", "of_which_had_their_hops_searched,_and_so_could_settle_lower": 7, "mean_gap_eV": {"r²SCAN": 1.08, "HSE06": 2.17, "DD-PBE0": 2.91, "HISS": 3.06, "HSE06, relaxed": 2.23}, "the formation energy at charge −1, in eV": {"sites": 7, "mean": {"r²SCAN": -0.68, "HSE06": -0.54, "DD-PBE0": -0.89, "HISS": -1.11, "HSE06, relaxed": -0.57}, "standard_deviation": {"r²SCAN": 0.34, "HSE06": 0.29, "DD-PBE0": 0.29, "HISS": 0.28, "HSE06, relaxed": 0.28}, "least": {"r²SCAN": -1.09, "HSE06": -0.86, "DD-PBE0": -1.2, "HISS": -1.36, "HSE06, relaxed": -0.89}, "most": {"r²SCAN": -0.15, "HSE06": -0.06, "DD-PBE0": -0.41, "HISS": -0.65, "HSE06, relaxed": -0.09}}}